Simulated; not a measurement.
{"formula": "Ca8Mn5Ti3O23", "space_group": "Pmm2", "property": "Bader charges", "method": {"name": "r²SCAN+U (U = 1.7 eV on Mn and 1.4 eV on Ti), with Bader's analysis of the density", "program": "our DFT code", "known_error": "In our tests on over 100 crystals, our DFT code's and VASP's mean charges of an element differed by 0.01 e in the median, and by about 0.3 e at most, in perchlorates, where our DFT code's match a calculation with all the electrons."}, "notes": ["Sites are numbered by element in the order of the structure's list, and are given only where an element's atoms differ by 0.05 e or more.", "A Bader charge is not an oxidation state: in a salt it's usually smaller, and in an alloy it also counts how the atoms share the space.", "Our own script averages the atoms' charges, and gives any maximum of the density on a bond between two like atoms of a non-metal or metalloid to those atoms.", "Electrons between the atoms, as in an electride, count as an atom's unless the density has a maximum there.", "The remaining notes are on the crystal's structure and ground state.", "r²SCAN+U can choose the wrong magnetic order, or give one to a crystal that really has none."], "caution": "The crystal's structure or ground state is in some doubt; see the notes after the results.", "values": {"mean_charges_e": {"Ca": 1.62, "Mn": 1.95, "Ti": 2.32, "O": -1.29}, "charges_of_unlike_sites_e": {"Mn1": 1.97, "Mn2": 1.94, "Mn3": 2.01, "Mn4": 1.81, "Mn5": 2.03, "Ti1": 2.37, "Ti2": 2.31, "Ti3": 2.29, "O1": -1.29, "O2": -1.29, "O3": -1.24, "O4": -1.32, "O5": -1.3, "O6": -1.25, "O7": -1.28, "O8": -1.3, "O9": -1.26, "O10": -1.28, "O11": -1.32, "O12": -1.27, "O13": -1.31, "O14": -1.28, "O15": -1.34}, "mean_basin_volumes_Å3": {"Ca": 11.8, "Mn": 6.8, "Ti": 7.1, "O": 12.6}}, "structure": {"cell": {"a": 7.589, "b": 7.585, "c": 7.655}, "sites": [["Ca", "4i", 0.2305, 0.2432, 0], ["Ca", "4i", 0.2311, 0.2305, 0.4985], ["Mn", "1a", 0, 0, 0.2444], ["Mn", "1a", 0, 0, 0.7469], ["Mn", "1b", 0, 0.5, 0.2547], ["Mn", "1b", 0, 0.5, 0.7616], ["Mn", "1c", 0.5, 0, 0.7299], ["Ti", "1c", 0.5, 0, 0.2223], ["Ti", "1d", 0.5, 0.5, 0.2569], ["Ti", "1d", 0.5, 0.5, 0.7367], ["O", "1a", 0, 0, 0.4944], ["O", "1a", 0, 0, 0.9956], ["O", "1b", 0, 0.5, 0.0139], ["O", "1b", 0, 0.5, 0.5105], ["O", "1c", 0.5, 0, 0.4744], ["O", "1c", 0.5, 0, 0.9722], ["O", "1d", 0.5, 0.5, 0.4915], ["O", "2e", 0.2476, 0, 0.241], ["O", "2e", 0.2498, 0, 0.7293], ["O", "2f", 0.2489, 0.5, 0.2533], ["O", "2f", 0.2866, 0.5, 0.8426], ["O", "2g", 0, 0.249, 0.2551], ["O", "2g", 0, 0.2504, 0.7496], ["O", "2h", 0.5, 0.2468, 0.716], ["O", "2h", 0.5, 0.2614, 0.1837]], "relaxed_in": "r²SCAN+U (U = 1.7 eV on Mn and 1.4 eV on Ti)", "starting_structure": "a calculated one from the Alexandria database"}, "ground_state": {"method": "r²SCAN+U", "program": "our DFT code", "energy_above_hull_meV_per_atom": 83, "magnetic_order": "ferromagnetic", "kind_of_order_is_decided_in_this_method": false}, "notes_on_the_results": {"notes": ["The remaining notes are on the crystal's structure and ground state.", "The crystal comes out as a metal with its U, which suits insulators: a U favours moments, and an order of charges or orbitals that would open a gap can be missed."]}, "run_times": {"this_property": ["Our DFT code, r²SCAN+U single point with Bader charges (39 atoms, 200 k-points, spin-polarised): 2.5 min on 16 vCPUs (AMD EPYC)."]}}